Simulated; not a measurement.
{"material": "amorphous SiO₂/largely crystalline HfO₂ with an oxide layer of 75% Ga and 25% Ge", "family": "dipole layers between amorphous silica and largely crystalline hafnia", "design": {"dopant": "Ge", "codopant": "Ga", "share": 75}, "added_cations_1e14_per_cm2": {"Ga": 5.44, "Ge": 1.81}, "method": "Learned potentials made this structure. NEP89 quenched the two films, and PET-MAD relaxed them, and then, with every mass set to 25 u, melted the middle of the stack at 5000 K, held it at 3200 K for 4.5 ps, cooled it to 1400 K in 9 ps and then to 100 K, and relaxed it. r²SCAN at 500 eV (PAW, Γ point, dipole correction) then relaxed it for up to 12 steps, towards 0.12 eV/Å. Atoms tagged 0 stayed where the potentials put them, and those tagged 2 moved as one body. The undoped stacks' and crystalline oxides' values were calculated beforehand in the DFT code, with the same PAW files. A threshold shift is the vacuum step of a blank, which is the same stack with a layer of HfO₂, less this stack's.", "check_against_measurements": "This method missed its check: for six elements, differences between mean shifts were 0.32 V off, where 0.25 was allowed and predicting no change gives 0.44. That supports a large change's direction, and not its size. The other quantities are unchecked. No measured shift was compared for Ga. No measured shift was compared for Ge.", "limits": "There is no silicon channel, gate metal or fixed charge, and the layer was put at the interface by hand. The potentials have no explicit long-range electrostatics. PET-MAD's energies favour large dipoles more than r²SCAN's do, so it probably exaggerates differences between layers. The slab's free faces can set its gap. The melt's height is fixed by an assumed volume for each oxide, which the added thickness mostly repeats.", "note": "This is one small glass. Its step scatters from glass to glass by 0.6 to 1.2 V, depending on the layer, so only the mean of many is a prediction. A state's shares are as the DFT code divides it among the atoms, and another division would give other shares.", "zero_of_the_shifts": "The blank only adds HfO₂ to HfO₂, which should shift nothing, yet its vacuum step lies 0.26 ± 0.05 V from that of the stack with no layer, for an unknown cause. So the zero of these shifts is unsure by about that much, and those from the blank were mostly more negative than the measured ones.", "threshold_shift_of_all_cells_V": {"mean": 0.175, "standard_error": 0.072, "cells": 128, "mean_from_the_stack_with_no_layer": 0.44}, "r2SCAN": {"vacuum_step_hafnia_less_silica_eV": -2.658, "slab_gap_eV": 3.835, "highest_filled_state_shares": {"Si": 0.02, "O": 0.96, "Hf": 0.0, "Ga": 0.01, "Ge": 0.0}, "lowest_empty_state_shares": {"Si": 0.0, "O": 0.39, "Hf": 0.61, "Ga": 0.0, "Ge": 0.0}, "threshold_shift_V": 1.114, "largest_force_left_eV_per_angstrom": 0.1, "dopants": {"Ga": {"effective_coordination_number": 3.95, "oxygen_bond_angstrom": 1.855, "share_of_its_oxygens_on_Si": 0.4, "share_of_its_oxygens_on_Hf": 0.35}, "Ge": {"effective_coordination_number": 3.91, "oxygen_bond_angstrom": 1.766, "share_of_its_oxygens_on_Si": 0.25, "share_of_its_oxygens_on_Hf": 0.25}}, "Si_O_Si_bridges": 43, "oxygens_on_one_Si": 10, "O_O_bonds": 0}, "structure_from_the_learned_potentials": {"cell_angstrom": [10.5, 10.5, 29.0], "elements": "Si O Si Si Si O O O O Si O O Si O O O O O Si O O Si O O Si Si O Si O Si O O O O Si O O Si O Si O O O Si Si O Si Si Si O Si O O O Si O O O O O O O O Si O O O O O Si O O Hf O Hf O O O O O O Hf O O O Hf Hf O Hf O O Hf Hf Hf O O Hf O Hf O O Hf Hf Hf O Hf O O O Hf O O Hf Hf Hf O O O O O O Hf O O Hf O O O O O O O O O O Hf O O Hf Hf O O O O Ga Ga O Ga O O Ge O Ga O Ga O Ga O O Ge O O O O O", "tags": "000010011100010000011100110110011101101110000110110000111001101111001000221212122212212122222111211121122122221122122121122111222221111112111111111111111111111111111", "positions_angstrom": [[8.664, 9.329, 6.411], [10.185, 8.838, 6.35], [7.684, 6.596, 6.264], [7.259, 2.282, 8.69], [7.275, 8.291, 11.708], [2.057, 10.131, 6.332], [5.978, 1.662, 7.896], [4.27, 5.251, 12.836], [1.849, 5.781, 12.491], [2.848, 2.377, 9.257], [9.453, 3.037, 5.417], [3.985, 9.291, 7.807], [4.941, 5.082, 6.437], [7.788, 1.765, 12.666], [10.035, 4.465, 7.666], [1.264, 8.725, 8.396], [8.048, 9.364, 7.931], [1.68, 3.224, 8.463], [7.469, 8.053, 8.731], [3.326, 0.043, 12.61], [3.323, 7.511, 9.565], [2.219, 9.338, 12.582], [6.226, 5.941, 5.921], [8.746, 0.332, 5.801], [5.312, 4.383, 9.325], [5.56, 5.801, 12.028], [8.416, 2.32, 7.575], [6.977, 1.008, 11.522], [4.16, 3.281, 9.429], [5.539, 1.998, 6.35], [4.389, 0.881, 6.08], [1.954, 3.531, 13.652], [0.738, 7.109, 10.479], [7.557, 1.378, 10.018], [3.386, 0.126, 7.121], [5.379, 1.35, 11.525], [0.668, 4.679, 10.182], [2.026, 5.938, 6.285], [5.9, 7.434, 11.894], [4.011, 0.53, 11.196], [6.803, 3.755, 9.179], [6.88, 1.986, 5.428], [7.811, 8.13, 5.663], [4.512, 8.522, 9.108], [0.859, 4.606, 8.58], [10.181, 2.304, 14.474], [0.889, 3.231, 14.891], [1.22, 8.806, 6.774], [2.827, 4.943, 13.51], [5.268, 5.426, 10.504], [9.922, 4.499, 6.037], [8.8, 5.603, 5.642], [1.813, 5.718, 7.886], [5.887, 7.891, 8.59], [0.627, 5.764, 11.402], [2.846, 1.59, 10.694], [8.308, 7.787, 12.925], [4.932, 5.23, 8.041], [3.539, 5.602, 5.819], [1.966, 9.209, 10.98], [1.907, 2.449, 16.0], [0.9, 5.006, 5.521], [4.55, 9.753, 10.252], [1.805, 8.107, 9.805], [7.95, 7.989, 10.262], [7.066, 9.877, 11.809], [4.967, 3.49, 6.126], [1.839, 7.519, 6.032], [0.795, 9.513, 13.285], [8.409, 1.913, 6.004], [7.998, 6.759, 7.879], [3.024, 1.074, 8.365], [6.238, 5.343, 22.057], [7.35, 3.593, 21.766], [4.546, 0.246, 19.457], [10.071, 0.091, 21.569], [7.7, 1.748, 15.835], [7.681, 1.844, 23.58], [3.362, 3.751, 17.768], [4.872, 1.84, 23.532], [10.07, 3.586, 21.565], [3.574, 0.09, 23.156], [8.737, 5.446, 19.835], [2.102, 0.09, 21.764], [7.352, 0.095, 21.767], [2.343, 8.795, 17.782], [0.987, 1.84, 22.046], [6.003, 5.29, 19.939], [0.988, 8.84, 22.048], [2.43, 8.841, 23.578], [2.429, 1.843, 23.572], [8.826, 3.59, 23.154], [0.988, 5.339, 22.047], [9.968, 3.753, 19.488], [8.445, 3.317, 18.319], [3.508, 6.974, 17.803], [6.239, 8.844, 22.055], [8.328, 5.508, 14.974], [10.069, 7.051, 19.364], [5.353, 10.108, 14.702], [4.822, 0.093, 21.573], [4.756, 7.117, 19.422], [2.191, 5.421, 18.268], [8.826, 0.093, 23.156], [7.683, 5.342, 23.583], [1.867, 1.884, 18.105], [10.124, 1.841, 23.525], [4.873, 5.342, 23.531], [2.1, 7.09, 21.765], [6.236, 1.844, 22.056], [8.285, 0.488, 18.539], [5.805, 0.113, 17.72], [3.575, 7.09, 23.157], [3.572, 3.59, 23.156], [10.017, 10.394, 19.421], [10.069, 7.089, 21.565], [4.872, 8.84, 23.528], [3.42, 9.081, 16.015], [2.429, 5.34, 23.577], [8.556, 10.024, 14.27], [5.896, 1.863, 19.808], [8.828, 7.091, 23.156], [7.682, 8.847, 23.582], [0.882, 3.712, 18.107], [4.667, 3.61, 19.432], [3.503, 5.36, 19.756], [4.821, 7.091, 21.572], [10.124, 5.339, 23.522], [4.821, 3.591, 21.573], [2.101, 3.592, 21.76], [10.124, 8.836, 23.524], [5.921, 8.972, 19.911], [0.745, 8.782, 19.932], [10.389, 7.495, 15.153], [0.407, 1.814, 19.784], [7.381, 5.271, 18.349], [0.819, 5.414, 19.9], [7.35, 7.094, 21.772], [7.222, 9.095, 18.221], [7.054, 1.951, 17.575], [9.191, 6.096, 17.501], [3.491, 8.922, 19.4], [3.284, 1.943, 19.635], [1.029, 7.17, 17.9], [3.629, 3.42, 15.917], [9.816, 8.715, 13.923], [8.817, 8.617, 19.322], [4.525, 0.351, 16.218], [4.879, 2.129, 16.043], [6.402, 7.086, 18.194], [9.763, 5.997, 15.79], [7.721, 8.74, 16.441], [7.01, 9.089, 14.84], [5.796, 7.633, 14.604], [8.328, 5.797, 13.189], [6.857, 5.057, 12.556], [8.589, 1.445, 14.261], [3.112, 8.162, 13.366], [0.859, 0.005, 17.917], [4.332, 8.55, 14.547], [9.797, 5.562, 12.221], [3.278, 5.033, 15.123], [6.032, 3.795, 17.874], [0.469, 4.691, 15.592], [3.3, 0.385, 17.696]]}, "structure_after_r2SCAN": {"cell_angstrom": [10.5, 10.5, 29.0], "elements": "Si O Si Si Si O O O O Si O O Si O O O O O Si O O Si O O Si Si O Si O Si O O O O Si O O Si O Si O O O Si Si O Si Si Si O Si O O O Si O O O O O O O O Si O O O O O Si O O Hf O Hf O O O O O O Hf O O O Hf Hf O Hf O O Hf Hf Hf O O Hf O Hf O O Hf Hf Hf O Hf O O O Hf O O Hf Hf Hf O O O O O O Hf O O Hf O O O O O O O O O O Hf O O Hf Hf O O O O Ga Ga O Ga O O Ge O Ga O Ga O Ga O O Ge O O O O O", "tags": "000010011100010000011100110110011101101110000110110000111001101111001000221212122212212122222111211121122122221122122121122111222221111112111111111111111111111111111", "positions_angstrom": [[8.664, 9.329, 6.411], [10.185, 8.838, 6.35], [7.684, 6.596, 6.264], [7.259, 2.282, 8.69], [7.268, 8.408, 11.676], [2.057, 10.131, 6.332], [5.978, 1.662, 7.896], [4.225, 5.482, 12.759], [1.761, 6.086, 12.431], [2.849, 2.384, 9.249], [9.453, 3.037, 5.417], [3.985, 9.291, 7.807], [4.941, 5.082, 6.437], [7.777, 1.95, 12.554], [10.035, 4.465, 7.666], [1.264, 8.725, 8.396], [8.048, 9.364, 7.931], [1.68, 3.224, 8.463], [7.469, 8.053, 8.731], [3.416, 0.08, 12.581], [3.316, 7.521, 9.586], [2.245, 9.43, 12.556], [6.226, 5.941, 5.921], [8.746, 0.332, 5.801], [5.314, 4.391, 9.327], [5.562, 5.931, 11.985], [8.416, 2.32, 7.575], [6.984, 1.1, 11.469], [4.147, 3.305, 9.457], [5.539, 1.998, 6.35], [4.389, 0.881, 6.08], [2.054, 3.81, 13.514], [0.624, 7.193, 10.397], [7.6, 1.356, 9.976], [3.386, 0.126, 7.121], [5.39, 1.435, 11.436], [0.674, 4.735, 10.186], [2.026, 5.938, 6.285], [5.894, 7.554, 11.844], [4.048, 0.571, 11.139], [6.798, 3.743, 9.201], [6.88, 1.986, 5.428], [7.811, 8.13, 5.663], [4.512, 8.522, 9.108], [0.859, 4.606, 8.58], [10.319, 2.477, 14.265], [0.95, 3.484, 14.7], [1.22, 8.806, 6.774], [2.781, 5.298, 13.421], [5.33, 5.466, 10.483], [9.922, 4.499, 6.037], [8.8, 5.603, 5.642], [1.813, 5.718, 7.886], [5.887, 7.891, 8.59], [0.544, 5.875, 11.346], [2.836, 1.589, 10.684], [8.308, 7.953, 12.9], [4.932, 5.23, 8.041], [3.539, 5.602, 5.819], [1.979, 9.216, 10.979], [1.994, 2.831, 15.858], [0.9, 5.006, 5.521], [4.576, 9.769, 10.24], [1.795, 8.125, 9.796], [7.96, 8.054, 10.26], [7.049, 9.984, 11.825], [4.967, 3.49, 6.126], [1.839, 7.519, 6.032], [0.841, 9.764, 13.232], [8.409, 1.913, 6.004], [7.998, 6.759, 7.879], [3.024, 1.074, 8.365], [6.333, 5.929, 21.827], [7.445, 4.179, 21.537], [4.657, 0.805, 19.24], [10.166, 0.677, 21.339], [7.831, 2.166, 15.649], [7.775, 2.43, 23.351], [3.454, 4.266, 17.573], [4.966, 2.427, 23.303], [10.165, 4.172, 21.335], [3.669, 0.676, 22.926], [8.808, 6.02, 19.641], [2.197, 0.676, 21.534], [7.446, 0.681, 21.537], [2.404, 9.371, 17.636], [1.081, 2.426, 21.816], [6.103, 5.839, 19.712], [1.083, 9.426, 21.818], [2.525, 9.427, 23.348], [2.524, 2.429, 23.342], [8.921, 4.176, 22.924], [1.083, 5.925, 21.817], [10.051, 4.35, 19.244], [8.519, 3.854, 18.122], [3.614, 7.556, 17.587], [6.334, 9.431, 21.825], [8.279, 5.799, 14.998], [10.168, 7.605, 19.143], [5.452, 10.487, 14.555], [4.917, 0.679, 21.343], [4.857, 7.686, 19.191], [2.308, 5.989, 18.026], [8.92, 0.679, 22.926], [7.777, 5.928, 23.353], [1.964, 2.434, 17.944], [10.219, 2.427, 23.295], [4.967, 5.928, 23.301], [2.195, 7.676, 21.535], [6.331, 2.43, 21.826], [8.372, 1.04, 18.325], [5.904, 0.641, 17.494], [3.669, 7.676, 22.927], [3.667, 4.176, 22.926], [10.098, 10.966, 19.2], [10.164, 7.675, 21.335], [4.967, 9.426, 23.298], [3.451, 9.651, 15.843], [2.524, 5.926, 23.347], [8.63, 10.305, 14.104], [6.007, 2.431, 19.572], [8.923, 7.677, 22.926], [7.777, 9.433, 23.352], [0.993, 4.282, 17.897], [4.77, 4.171, 19.207], [3.607, 5.927, 19.518], [4.916, 7.677, 21.342], [10.219, 5.925, 23.292], [4.916, 4.177, 21.343], [2.196, 4.178, 21.53], [10.219, 9.422, 23.294], [6.035, 9.542, 19.695], [0.864, 9.361, 19.7], [10.472, 7.692, 14.921], [0.487, 2.395, 19.569], [7.468, 5.816, 18.114], [0.931, 5.995, 19.674], [7.445, 7.68, 21.542], [7.334, 9.653, 18.006], [7.141, 2.493, 17.348], [9.39, 6.48, 17.357], [3.602, 9.481, 19.218], [3.393, 2.507, 19.466], [1.13, 7.737, 17.689], [3.683, 3.872, 15.738], [9.844, 8.968, 13.8], [8.933, 9.18, 19.097], [4.597, 0.837, 15.999], [4.964, 2.614, 15.828], [6.506, 7.641, 17.994], [9.819, 6.259, 15.627], [7.875, 9.149, 16.278], [7.071, 9.42, 14.694], [5.816, 8.007, 14.571], [8.295, 5.981, 13.182], [6.811, 5.203, 12.636], [8.682, 1.71, 14.091], [3.107, 8.294, 13.428], [0.943, 0.569, 17.716], [4.372, 8.954, 14.446], [9.73, 5.621, 12.187], [3.161, 5.485, 15.039], [6.112, 4.355, 17.632], [0.421, 4.911, 15.339], [3.404, 0.94, 17.537]]}, "run_times": ["melt and quench of 2 cells with the learned potential PET-MAD, 64 runs (165 atoms): 2,608 to 5,691 s each on 4 vCPUs (AMD EPYC, Intel Xeon).", "r²SCAN relaxation, 128 runs (165 atoms): 103 to 816 s each on 16 vCPUs (AMD EPYC, Intel Xeon).", "HSE06 single point, 4 runs (165 atoms): 396 to 759 s each on 16 vCPUs (AMD EPYC)."]}